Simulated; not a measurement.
{"formula": "ScZrN2", "space_group": "R-3m", "property": "electric field gradients and quadrupole couplings", "method": {"name": "r²SCAN", "program": "dft", "known_error": "In our tests on 74 crystals, 83 quadrupole couplings of various elements lay typically 10% from the measured ones, and within 25% four times in five, though small ones can be far off."}, "notes": ["The gradients are for atoms at rest. Vzz is the tensor's principal value of largest size. A coupling is the size of eQVzz/h, for the isotope's tabulated quadrupole moment Q (Stone, IAEA, INDC(NDS)-0833, 2021)."], "caution": "Some of these results are doubtful; see the notes after them.", "values": {"sites": {"Sc": {"Vzz_1e21_V_per_m2": 0.22, "asymmetry": 0.0, "Vzz_axis": "along c", "isotope": "45Sc", "quadrupole_coupling_size_MHz": 1.19, "highest_NQR_line_MHz": 0.255}, "Zr": {"Vzz_1e21_V_per_m2": -0.54, "asymmetry": 0.0, "isotope": "91Zr", "quadrupole_coupling_size_MHz": 2.28, "highest_NQR_line_MHz": 0.685}, "N": {"Vzz_1e21_V_per_m2": -0.01}}}, "structure": {"cell": {"a": 3.21, "c": 15.741}, "sites": [["Sc", "3a", 0, 0, 0], ["Zr", "3b", 0, 0, 0.5], ["N", "6c", 0, 0, 0.2501]], "relaxed_in": "r²SCAN", "starting_structure": "a calculated one from the Alexandria database"}, "ground_state": {"method": "r²SCAN", "program": "dft", "energy_above_hull_meV_per_atom": 11, "magnetic_order": "none"}, "notes_on_the_results": {"notes": ["At Zr and N, a coarser mesh of k-points may change the gradient by up to a quarter, or by 0.04 × 10²¹ V/m² where it is small.", "At N the asymmetry comes out as 0.00, and 14N's coupling and highest NQR line as 0.005 and 0.0037 MHz. Only Vzz is given as a value, and it shows only that the gradient is near zero, since in a metal so small a one may be mostly the k-mesh's noise.", "The remaining notes are on the crystal's structure and ground state.", "The crystal lies 11 meV per atom above another structure of this formula, one from OQMD in space group P4/mmm."]}, "run_times": {"this_property": ["r²SCAN single point with electric field gradients (4 atoms, 21,952 k-points): 10 s on 16 vCPUs (AMD EPYC).", "r²SCAN single point with electric field gradients (4 atoms, 8,788 k-points): 15 s on 4 vCPUs (AMD EPYC).", "Together these used 3.7 vCPU-minutes."]}}